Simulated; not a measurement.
{"formula": "Y6Te3SeS2", "space_group": "C2/m", "property": "optical response and colour of a metal", "method": {"name": "r²SCAN+rVV10", "program": "dft", "known_error": "In our tests on 21 metals, its reflectance near 633 nm missed the measured one by 4 percentage points in the median, but by 19 to 28 in copper, TiN and AuAl₂, and in an earlier test by 38 in VN."}, "notes": ["The spectrum is that of independent particles, without local fields or spin–orbit coupling. The free electrons' damping isn't calculated, but taken as 0.1 eV. The transitions between bands are smeared by 0.1 eV, and their lifetimes, which would smooth peaks and dips, are left out.", "A reflectance is a flat surface's at normal incidence, and the colour is that of its mirror reflection in daylight. They and ε are means over polarisations. The film is free-standing and has that mean ε, and the sunlight is AM1.5G. The sphere is far smaller than the wavelength, and a value for a range is a mean over photon energy. The dip is the lowest clear local minimum from 390 to 750 nm, and its place is only rough.", "The lowest plasmon is taken as the first energy at which ε₁ rises through zero with an ε₂ under 2, or under 5 if that zero is sharp. The strongest peak of energy loss can lie far higher. Over 8 eV ε₁ often grazes zero, so the plasmon can be many eV wide, and another zero could have counted. Its energy hasn't been tested against measurement."], "values": {"unscreened_plasma_energy_of_free_electrons_eV": 2.58, "least_unscreened_plasma_energy_over_polarisations_eV": 1.24, "polarisation_of_plasmon_and_onset": "in the direction in which the crystal conducts best", "lowest_plasmon_eV": 16.62, "interband_onset_eV": null, "reflectance_percent": {"450 nm": 26, "550 nm": 43, "633 nm": 50, "650 nm": 50}, "permittivity_at_633_nm": {"ε1": -1.3, "ε2": 14}, "dip_in_reflectance": {"wavelength_nm": 400, "reflectance_percent": 20}, "interband_ε2": {"0.5 eV": 40, "0.75 eV": 32, "1 eV": 23, "1.25 eV": 11, "1.5 eV": 9.4, "2 eV": 13, "3 eV": 3.9, "5 eV": 7.4}, "plasmonic_quality_−ε1/ε2_at_633_nm": 0.09, "colour_CIELAB": {"L*": 71, "a*": 0, "b*": 21, "C*": 21}, "sunlight_absorbed_by_an_opaque_piece_percent": 49, "daylight_through_a_10_nm_film_percent": 44, "width_of_hyperbolic_range_eV": 0.55, "absorption_of_a_small_sphere_in_water_um2_per_um3": {"400 to 700 nm": 29, "700 to 1350 nm": 8.4}, "mean_interband_ε2_from_800_to_2500_nm": 22}, "structure": {"cell": {"a": 7.11, "b": 12.335, "c": 7.311, "beta": 108.93}, "sites": [["Y", "4i", 0.2216, 0, 0.7042], ["Y", "8j", 0.2423, 0.3272, 0.7076], ["Te", "2a", 0, 0, 0], ["Te", "4g", 0, 0.3372, 0], ["Se", "2d", 0, 0.5, 0.5], ["S", "4h", 0, 0.1675, 0.5]], "relaxed_in": "r²SCAN+rVV10", "starting_structure": "a calculated one from the Alexandria database"}, "ground_state": {"method": "r²SCAN+rVV10", "program": "dft", "energy_above_hull_meV_per_atom": 38, "magnetic_order": "none"}, "notes_on_the_results": {"notes": ["The free electrons' plasma energy is 2.58 eV (3.1 along b, 3.0 along a and 1.2 perpendicular to the ab plane). The plasmon is given for light polarised in the direction in which the crystal conducts best. That polarisation's ε₁ first rises through zero at 2.49 eV, but with an ε₂ of 4.1 that is too damped to count as a plasmon. With such a loss a zero counts only if its width is under a fifth of its energy, and this one's width is 1.60 eV. The lowest zero that is sharp, or has little loss, is the plasmon at 16.62 eV.", "Up to 8 eV, the mean ε₂ of the transitions between bands has local peaks of 15 at 1.9 eV and 8.0 at 5.6 eV. For light polarised in the direction in which the crystal conducts best, the ε₂ of the transitions between bands is already over 1 at 0.3 eV, the lowest energy that is looked at, so no onset is given. A clear window, in which it stays under 1 just above the plasmon, is looked for only where the plasmon lies under 5 eV.", "At 633 nm, by axis, ε is −2.8 + 6.2i at 6° from a, −2.2 + 6.1i along b and 1.2 + 29i nearly perpendicular to the ab plane. Depending on the polarisation, the reflectance runs from 44 to 59%, a contrast of 15 points.", "Between 0.5 and 5 eV, a small sphere of it in water absorbs with its most prominent peak at 2.45 eV, where its cross-section for each volume is 33 μm² per μm³ and ε is −0.19 + 4.2i for the polarisation that absorbs most. The sphere's plasmon needs ε₁ near −3.5 and a small ε₂.", "From 1.07 eV to 1.62 eV the crystal is hyperbolic: ε₁ is negative for one polarisation and positive for another, and in both larger in size than ε₂. The loss matters least at 1.32 eV, where ε is −15 + 9.9i along b and 21 + 11i perpendicular to the ab plane. Its lower end is set by the negative ε₁, and just beyond it ε is −25 + 25i along b. Its upper end is set by the negative ε₁, and just beyond it ε is −5.7 + 5.8i along b."]}, "run_times": {"this_property": ["r²SCAN+rVV10 single point with independent-particle optics (12 atoms, 6×6×6 k-mesh, 186 bands, k·p interpolation between the k-points): 71 s on 16 vCPUs (AMD EPYC)."]}}